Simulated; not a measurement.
{"film": "Ir", "face": "Ir(100)", "precursor": "Ir(EtCp)(cod)", "co_reactants": ["NH3"], "abbreviations": {"EtCpH": "1-ethylcyclopentadiene, C7H10", "EtCp": "ethylcyclopentadienyl, C7H9", "cod": "1,5-cyclooctadiene, C8H12"}, "about": "A calculated cycle of thermal atomic layer deposition (ALD), in growth on one face of the film itself, so it says nothing of nucleation on another material. Its values are calculated, and use a measurement only where they say so. The precursor and the process may never have been tried, and volatility wasn't calculated. * marks an adsorbed species, (g) a gas and (s) a solid. Formulas show which atoms are joined, and no multiple bonds.", "caveat": "In rev-vdW-DF2's tests of this slab with Cl, CO and an adatom, a finer k-mesh than the energies' moved an energy of adsorption by up to 0.009 eV (0.5%), a wider cell (where the site was the same) by 0.02 eV (0.9%), and more held layers by 0.06 eV (3.3%), where the percentages are of those energies' mean size. This face is as it was cut. A real clean Ir(100) takes on a denser, nearly hexagonal top layer, which many adsorbates undo, and which wasn't calculated.", "series": ["Thermal ALD on Ir(100) with NH3, in which the metal's precursor changes", "Thermal ALD on Ir(100) from Ir(EtCp)(cod), in which the co-reactant changes", "Thermal ALD from Ir(EtCp)(cod) and NH3, in which the film or its face changes"], "conditions": "Ir(EtCp)(cod) at 10 Pa for 2 s, then NH3 at 100 Pa for 10 s, each followed by 5 s in vacuum.", "method": {"slab": "The slab was cut from the crystal at rev-vdW-DF2's lattice (a = 3.859 Å), and is 7.7 Å thick, with its lowest 60% of atoms held. In rev-vdW-DF2 its surface energy is 22% above that of the lowest face that was tried, (111).", "dft": "Plane-wave PAW DFT in our DFT code. Each adsorbed fragment and each step was calculated alone on a slab about 11 to 14 Å wide. Learned potentials proposed poses and paths, and rev-vdW-DF2 gave the structures and the adsorbates' harmonic vibrations. r²SCAN+rVV10, optB88-vdW and RPBE are single points on those. optB88-vdW is close kin to rev-vdW-DF2, so their agreement shows little. RPBE has no dispersion, and can leave a molecule unbound on those structures, which acts as a false barrier to its landing, so its kinetics means little for bulky precursors.", "network": "The steps were listed by rule: the loss of each ligand, the scissions of small fragments, chosen transfers of H and of ligands, and the ways to volatile products. A step outside that list may be faster. A metal complex or silane that any of our cycles doses is taken only in the pose in which it lands, even where a step makes it on the face. Some have a form that is lower by 0.2 to about 2 eV, so such a step can be far too slow. A larger ligand breaks down only by the one or two routes that a rough search with the learned potential PET-MAD found easiest, and takes H in one order. That choice matters: for one Ru precursor, adding other cycles' carbon fragments cut the growth 7 to 600 times, and the precursor's own deposition thousands of times.", "rates": "Harmonic transition-state theory, on the adsorbates' own modes less a saddle's lowest, with those under 50 cm⁻¹ raised to that, and ideal gases with their full entropy. There's no tunnelling, and equivalent paths count once. Diffusion and a molecule's landing in its adsorbed state are assumed to have no barrier. An atom joins or leaves a solid, with no barrier, as a bare adatom. On a flat face a lone one usually lies well above the solid, so the last ligand may leave more easily at a real step or island. A metal atom can also do so with one of the face's O, as at a kink, and in a further run with one halogen. Either can give etching, which may or may not be real. Where DFT's layers of a compound film's own elements, or of Al or Zn, gather into islands, atoms also pass straight between those and the solids, which can speed etching as well as growth, though a step's values are a lone adatom's. Other atoms first have to leave theirs.", "simulation": "Our own mean-field rate equations, with 15 sites a nm² and nothing fitted to measurements, ran from the clean face for up to 100 cycles. Residues can go on building up for thousands, so even a growth that isn't marked as still changing may later fall, or stop. By-products never return, one with a metal, Si or B but no C or H leaves no faster than its vapour pressure in that functional allows (where it isn't also a reactant, and the calculated solids and 100 Pa of O2 can make it up; RPBE's is often many powers of ten above the others', and can give false etching), and the face keeps its structure. In a cycle, residues stay on top and block the face, and a solid that their chemical potentials favour is only noted. The precursor was also run by itself, on the steps that all its cycles on this face share, and once more with its metal's carbides, nitrides, oxides and phosphides free to grow and one atomic layer of the film within reach. Any carbon of its own can also become graphite, with no barrier, in a third such run, and in no other. In those three its own O, and its N except on a nitride, are crowded as its other fragments are. No other solid has a surface of its own, so the model can miss the growth of an oxide that ends a real window. The cycles ended sooner only where they repeated exactly, or were very slow to integrate. Any others are marked as still changing if their deposit varied by over 5% plus 0.005 atoms a nm² in the last 30, unless they swing. A swing's mean can depend on the time steps. Bare foreign adatoms that are under 1e-20 a site name no solid, unless the face also holds islands of them, or bare carbon chains.", "crowding": "A fragment's binding weakens as in DFT's layers of it, or of one with the same two or more atoms other than H, and steeply beyond the densest, which a small cell can make too sharp for a large ligand. Any other, and NH3, is raised by the layer's spreading pressure times its van der Waals footprint, and if it's volatile by at most its binding. Any attraction in DFT's layers is left out, unless single atoms gather into islands. A gas with a calculated vapour pressure counts as volatile above 1e-4 Pa, a sharp switch that can itself start or stop the growth. Only this cycle's own layers lend their curves, so another cycle on this face may crowd the same fragment differently. A molecule that may lie on top of the layer takes almost no room, so one that evaporates slowly can pile up past a layer. A metal complex's saddle is raised as its reactants are, and any other by the mean of its two sides. There are no hydrogen bonds between unlike species, so NH3 and H2O are hindered too much. In 5678 of our rev-vdW-DF2 calculations of a fragment or a saddle in a layer of another, made after this rule was chosen, the mean rise was 0.52 eV, and 0.80 eV by this rule, whose mean error was 0.50 eV (77% of the rises' mean size). 40% of those layers were of O, CO, Cl or F, and 75% on pure metals. A full layer can jam, since a step's products need their whole size in it, which can give a false lack of growth. Growth can be very sensitive to those sizes: making one residue 7% smaller cut one cycle's a hundredfold, and giving fragments that differ only in H their own sizes, in place of one, moved some onsets by over 200 K, in several functionals alike. The model also assumes that H crowds only H, that bare metal atoms crowd only each other, that a co-reactant's own O, N, halogen, Si, B, Al or Zn species crowd only each other (but for O beside a halide or oxide precursor), and that all the rest crowd each other. In DFT's layers those groups do crowd each other. The assumption stands in for a real layer's defects and for reactions on top of it, so the groups' amounts can add up to more than a real face holds. One further run has a single group. Where a layer was calculated in two cells, and its lone fragment binds more strongly in the wider one than in the narrower, that gain is left out, as is any smaller repulsion."}, "checks_against_measurements": ["This model missed our pass mark against published processes (70% of each outcome right, and temperatures within 50 K, better than guessing their median and 75% in order). So did an earlier version, whose cases guided its changes. It ran at its own doses, on flat faces, and is fitted to no case, but wasn't built blind to any. Growth counted, self-limited or not, at any temperature that the paper tried, unless one foreign solid stayed favoured. The figures are rev-vdW-DF2's. Its new cases are too few for a pass. Of 6 processes that grew the metal, it grew it in 3, but all of those are just old cases with one more dose. In 6 that grew an oxide or a nitride, it grew no metal, but nothing else either. For 7 precursors, its temperatures of decomposition were a mean 219 K from the published ones (42% of the absolute temperature; +162 K with its sign), or 120 K (23%; +40 K) if their carbon can become graphite, against 85 K for guessing their median. Many of the published ones are only upper bounds, and one is disputed. On the old cases, which are no test of the changes, it grew the metal in 19 of the 24 that did (RPBE in 4, and rev-vdW-DF2 in 2 if every adsorbate crowds every other), and wrongly in 3 of the 11 that didn't. It was off by 78 K (16%; +58 K) in 18 lowest reported temperatures of growth, against 47 K for guessing, and by 267 K (50%; +255 K) in 8 of decomposition, or 126 K (24%; +37 K) with graphite, against 86 K. Temperatures outside 50 to 650 °C count as those ends, and without graphite 9 of the 15 precursors didn't decompose below 650 °C. Most of the processes that grew the metal burn the ligands of Ru, Rh or Ir, and none confirms the model's growth from a chloride, or of a silicide or an aluminide.", "The model also missed our pass mark on published processes for Co, Cu, Ni, Pt, W and four nitrides, with no silicide or aluminide among them. They were listed beforehand, but the model was then changed after runs on closely related cycles, and a few weren't calculated. In rev-vdW-DF2 it grew the metal in 13 of 15 that did (7 if every adsorbate crowds every other, and 4 in RPBE), though two of those were only a Cu precursor's own decomposition. The count stayed at 13 until more of nitrogen's steps were added, which made it 14, but that came after these results had been seen, so the gain is no test. It grew the metal in just 2 of 12 more that had been set aside as poorer tests. It grew a conducting nitride in 2 of 10 that did, and only from 450 °C. Of 28 that gave an oxide, another nitride or nothing, it wrongly grew the conductor in 11 (4 with that crowding), and nothing in 14. With O₂ or O₃ as the only co-reactant, all 12 processes of Co, Cu, Ni and W really gave oxides, but it gave the metal in 7. It was off by a mean 122 K (23% of the absolute temperature; +89 K with its sign) in 11 lowest reported temperatures of growth, most of all on the nitrides, against 79 K for guessing their median. In 11 temperatures of decomposition, many only bounds and none on Cu or Ni, it was off by 264 K (51%; +264 K), or 135 K (26%; +84 K) with graphite, against 66 K. Those figures count as 650 °C the 2 that didn't grow below that, and the 7 that didn't decompose (1 with graphite).", "Against the tabulated enthalpies of 26 whole reactions of 12 precursors (halides, carbonyls and RuO₄), for each molecule of precursor, the mean absolute error was 1.57 eV (47% of the mean size) in rev-vdW-DF2, 1.59 (47%) in r²SCAN+rVV10, 1.94 (57%) in optB88-vdW and 1.76 (52%) in RPBE. Every one was too far uphill in every method, so the methods' spread doesn't show this error. VASP repeated three of them in all but RPBE, and was a further 0.05 to 0.36 eV uphill (2% to 13% of the error). In rev-vdW-DF2, 93 differences between them of over 0.3 eV (5.1 on average) were 15% off, and 95% had the right sign. So rev-vdW-DF2 missed our pass mark (0.5 eV and 15%). For 3 that burn two precursors' ligands, the mean absolute error was 5.53 eV (8.9% of the mean size) in rev-vdW-DF2, 4.46 (7.1%) in r²SCAN+rVV10, 5.67 (9.1%) in optB88-vdW and 4.88 (7.8%) in RPBE. So rev-vdW-DF2 missed our pass mark (the same).", "Against 15 barriers of small molecules on Ru, Rh, Ir and NiAl, derived from measurements (three are those of functionals that match molecular beams, one of them RPBE), the mean absolute error was 0.41 eV (46% of the mean size) in rev-vdW-DF2, 0.50 (55%) in r²SCAN+rVV10, 0.35 (39%) in optB88-vdW and 0.16 (18%) in RPBE. On average rev-vdW-DF2 put the 7 from the gas 0.56 eV (77%) too low, the 5 splittings on the surface 0.29 eV (31%) too low and the 3 recombinations 0.28 eV (22%) too high. In rev-vdW-DF2, 29 differences between them of over 0.2 eV (0.87 on average) were 58% off, and 86% had the right sign. So rev-vdW-DF2 missed our pass mark (0.2 eV and 25%, with differences under 50% off and 85% right in sign). RPBE met it. Trends between faces are barely tested. No measured case had a halogen, a precursor or a large ligand, or was on Mo or a silicide.", "Against 9 binding energies of H, O and small molecules on Ru, Rh and Ir, derived from measurements, the mean absolute error was 0.33 eV (29% of the mean size) in rev-vdW-DF2, 0.49 (43%) in r²SCAN+rVV10, 0.33 (29%) in optB88-vdW and 0.29 (25%) in RPBE. In rev-vdW-DF2, all of them were too strong. RPBE's error is mostly that of NH₃ and two alkanes, which it binds too weakly or not at all. In rev-vdW-DF2, 7 differences between them of over 0.2 eV (0.61 on average) were 25% off, and 100% had the right sign. So rev-vdW-DF2 missed our pass mark (0.2 eV and 25%, with differences under 50% off and 85% right in sign). Trends between faces are barely tested. No measured case had a halogen, a precursor or a large ligand, or was on Mo or a compound."], "this_network": {"fragments": 90, "steps": {"with a saddle": 111, "with no saddle on their lowest proposed path": 2, "with an estimated top": 5, "dropped, since a fragment of theirs falls apart by itself": 1, "left out for want of a value": 1}, "layers": 13, "left_out": ["C2H5* → CH3* + CH2*"]}, "how_steps_are_given": "Each functional's list is the reaction energy and the barrier (electronic, in eV), and log10 of the rate constant per second at 200, 300 and 400 °C. All are for the bare face, and count from reactants that lie apart, so crowding changes them. A rate is the constant times each reactant's coverage, and a landing's is for one site at its dose's pressure. The bonds and the prefactor are rev-vdW-DF2's, and the prefactor goes with the electronic barrier at 300 °C. The lists of fastest steps rank only scissions, chosen transfers and desorption, and not additions or most other reverse steps, which may be faster.", "cycle": {"simulation": "rev-vdW-DF2's at 375 °C", "outcome": "self-limited growth", "its mean cycle's balance for each Ir atom, to two figures, without traces but with side reactions, which an endless supply of gas can make huge": "Ir(EtCp)(cod)(g) + 1e+07 NH3(g) → Ir(s) + 0.63 C2H4(g) + 11 HCN(g) + 1.5e+07 H2(g) + 5.1e+06 N2(g) + 2.7 CH4(g)", "route": "One closed route along that cycle's net flows, for one unit of Ir. Others run beside it, so its net reaction needn't be the balance.", "net": {"reaction": "Ir(EtCp)(cod)(g) + 15 NH3(g) → Ir(s) + 15 HCN(g) + 51/2 H2(g)", "electronic energy, and free energy at 200, 300 and 400 °C with each gas at 1 bar, in eV": {"rev-vdW-DF2": [32.77, 10.9, 7.57, 4.18], "r²SCAN+rVV10": [36.51, 14.64, 11.31, 7.92], "optB88-vdW": [31.08, 9.21, 5.89, 2.49], "RPBE": [30.33, 8.46, 5.14, 1.74]}, "agreement": "The functionals agree on the sign at 300 °C, where they differ by up to 6.17 eV, or 83% of its mean size.", "by_other_methods": {"about": "Enthalpy at 298 K, partly from measurement. The gases and the solid's free atoms are in each method, in Gaussians, with rev-vdW-DF2's vibrations. The atoms condense by their elements' measured enthalpies of sublimation (CRC Handbook, 2000), and a compound forms from its elements in rev-vdW-DF2. It has no spin–orbit coupling, whose lowering of a heavy atom would put deposition further downhill. No rate or simulation uses it. Against the tabulated enthalpies of 12 reductions of gaseous halides and oxides by H₂, the mean absolute error was 0.46 eV (20% of the mean size) in ωB97M-V, 0.55 (23%) in ωB97M(2) and 0.35 (15%) in CCSD(T). So ωB97M-V missed our pass mark (0.5 eV and 15%). On the 26 reactions by which the slabs' methods were checked, the mean absolute error was 0.72 eV (21% of the mean size) in ωB97M-V, 0.85 (25%) in ωB97M(2) and 0.32 (9.4%) in CCSD(T). On the 3 that burn ligands, the mean absolute error was 1.68 eV (2.7% of the mean size) in ωB97M-V, 1.68 (2.7%) in ωB97M(2) and 0.32 (2.1%) in CCSD(T) (on the 1 that gave a value). No scored case had Rh or Ir.", "enthalpy_at_25_°C_eV": {"CCSD(T)": 26.19, "ωB97M-V": 28.14, "ωB97M(2)": 27.64}}}, "doses": [{"dose": "Ir(EtCp)(cod)", "sum": "Ir(EtCp)(cod)(g) → Ir(s) + CCHCHCCCHCHC* + CHCCHCHC* + 1/2 CCHCHC* + 13/2 H2(g)", "steps": [{"step": "Ir(EtCp)(cod)(g) → Ir(EtCp)(cod)*", "rev-vdW-DF2": [-1.81, 0.0, 3.6, 3.6, 3.5], "r²SCAN+rVV10": [-2.23, 0.0, 3.6, 3.6, 3.5], "optB88-vdW": [-1.83, 0.0, 3.6, 3.6, 3.5], "RPBE": [0.14, 0.14, -3.3, -2.9, -2.7]}, {"step": "Ir(EtCp)(cod)* → Ir(cod)* + (EtCp)*", "note": "Its top is the highest of several saddles.", "rev-vdW-DF2": [-3.97, 0.15, 11.4, 11.6, 11.8], "r²SCAN+rVV10": [-4.26, 0.09, 12.0, 12.1, 12.2], "optB88-vdW": [-3.9, 0.2, 10.8, 11.1, 11.4], "RPBE": [-3.39, 0.26, 10.3, 10.7, 11.0], "bonds_at_the_saddle": "Ir–C 2.30 Å", "log10_prefactor": 12.9}, {"step": "Ir(cod)* → Ir(cyclo[CCH2CH2CHCHCH2CH2CH])* + H*", "rev-vdW-DF2": [-0.24, 0.55, 8.3, 9.1, 9.6], "r²SCAN+rVV10": [-0.46, 0.46, 9.3, 9.9, 10.3], "optB88-vdW": [-0.04, 0.7, 6.7, 7.7, 8.4], "RPBE": [0.33, 0.92, 4.4, 5.8, 6.8], "bonds_at_the_saddle": "C–H 1.43 Å", "log10_prefactor": 13.9}, {"step": "Ir(cyclo[CCH2CH2CHCHCH2CH2CH])* → Ir* + cyclo[CCH2CH2CHCHCH2CH2CH]*", "note": "In DFT further bonds parted beyond its top.", "rev-vdW-DF2": [0.47, 2.0, 3.9, 5.3], "r²SCAN+rVV10": [0.46, 1.11, 2.6, 4.5, 5.7], "optB88-vdW": [0.44, 1.26, 1.0, 3.1, 4.6], "RPBE": [0.76, 1.67, -3.3, -0.5, 1.6], "bonds_at_the_saddle": "Ir–C 2.31 Å", "log10_prefactor": 14.2}, {"step": "cyclo[CCH2CH2CHCHCH2CH2CH]* → cyclo[CCCH2CH2CHCHCH2CH2]* + H*", "rev-vdW-DF2": [-0.8, 0.12, 12.7, 12.8, 12.8], "r²SCAN+rVV10": [-0.87, 0.08, 13.0, 13.0, 13.1], "optB88-vdW": [-0.7, 0.16, 12.2, 12.4, 12.5], "RPBE": [-0.66, 0.16, 12.2, 12.3, 12.5], "bonds_at_the_saddle": "C–H 1.45 Å", "log10_prefactor": 13.8}, {"step": "cyclo[CCCH2CH2CHCHCH2CH2]* → cyclo[CCCH2CH2CCHCH2CH2]* + H*", "rev-vdW-DF2": [-0.44, 0.19, 11.9, 12.1, 12.3], "r²SCAN+rVV10": [-0.63, 0.16, 12.3, 12.4, 12.5], "optB88-vdW": [-0.42, 0.26, 11.2, 11.6, 11.8], "RPBE": [-0.45, 0.26, 11.2, 11.5, 11.8], "bonds_at_the_saddle": "C–H 1.53 Å", "log10_prefactor": 13.8}, {"step": "cyclo[CCCH2CH2CCHCH2CH2]* → cyclo[CCCH2CH2CCCH2CH2]* + H*", "rev-vdW-DF2": [-0.57, 0.11, 12.9, 12.9, 12.9], "r²SCAN+rVV10": [-0.53, 0.2, 11.9, 12.1, 12.2], "optB88-vdW": [-0.5, 0.18, 12.1, 12.2, 12.4], "RPBE": [-0.44, 0.22, 11.7, 11.9, 12.1], "bonds_at_the_saddle": "C–H 1.46 Å", "log10_prefactor": 13.9}, {"step": "cyclo[CCCH2CH2CCCH2CH2]* → cyclo[CCCH2CH2CCCH2CH]* + H*", "rev-vdW-DF2": [-0.18, 0.83, 6.0, 7.3, 8.2], "r²SCAN+rVV10": [-0.3, 0.66, 7.8, 8.8, 9.4], "optB88-vdW": [-0.1, 0.91, 5.2, 6.6, 7.6], "RPBE": [-0.09, 0.88, 5.4, 6.8, 7.8], "bonds_at_the_saddle": "C–H 1.55 Å", "log10_prefactor": 14.6}, {"step": "cyclo[CCCH2CH2CCCH2CH]* → cyclo[CCCH2CH2CCCHCH]* + H*", "rev-vdW-DF2": [-0.14, 1.13, 3.8, 5.6, 6.9], "r²SCAN+rVV10": [-0.26, 1.06, 4.6, 6.3, 7.5], "optB88-vdW": [-0.09, 3.3, 5.2, 6.6], "RPBE": [-0.09, 1.17, 3.4, 5.3, 6.6], "bonds_at_the_saddle": "C–H 1.55 Å", "log10_prefactor": 15.6}, {"step": "cyclo[CCCH2CH2CCCHCH]* → cyclo[CCCH2CHCCCHCH]* + H*", "rev-vdW-DF2": [-0.08, 0.92, 4.6, 6.1, 7.1], "r²SCAN+rVV10": [-0.2, 0.89, 4.9, 6.3, 7.3], "optB88-vdW": [0.0, 1.01, 3.6, 5.3, 6.4], "RPBE": [0.04, 1.05, 3.3, 5.0, 6.2], "bonds_at_the_saddle": "C–H 1.35 Å", "log10_prefactor": 14.2}, {"step": "(EtCp)* → cyclo[C(CH2CH2)CHCHCHCH]* + H*", "rev-vdW-DF2": [-0.48, 0.44, 8.6, 9.1, 9.6], "r²SCAN+rVV10": [-0.63, 0.37, 9.4, 9.8, 10.1], "optB88-vdW": [-0.4, 0.55, 7.5, 8.2, 8.8], "RPBE": [-0.1, 0.78, 5.0, 6.2, 7.0], "bonds_at_the_saddle": "C–H 1.44 Å", "log10_prefactor": 13.0}, {"step": "cyclo[C(CH2CH2)CHCHCHCH]* → cyclo[C(CH2CH)CHCHCHCH]* + H*", "rev-vdW-DF2": [-0.5, 0.14, 12.5, 12.6, 12.6], "r²SCAN+rVV10": [-0.61, 0.08, 13.0, 13.1, 13.0], "optB88-vdW": [-0.41, 0.22, 11.6, 11.8, 12.0], "RPBE": [-0.41, 0.21, 11.7, 11.9, 12.1], "bonds_at_the_saddle": "C–H 1.50 Å", "log10_prefactor": 13.8}, {"step": "cyclo[CCCH2CHCCCHCH]* → CCH2CHCCCHCHC*", "rev-vdW-DF2": [-0.76, 1.25, 1.0, 3.2, 4.8], "r²SCAN+rVV10": [-0.9, 1.35, -0.1, 2.3, 4.0], "optB88-vdW": [-0.79, 1.19, 1.7, 3.8, 5.3], "RPBE": [-0.77, 1.22, 1.3, 3.5, 5.1], "bonds_at_the_saddle": "C–C 2.02 Å", "log10_prefactor": 14.2}, {"step": "cyclo[C(CH2CH)CHCHCHCH]* → cyclo[C(CH2C)CHCHCHCH]* + H*", "rev-vdW-DF2": [-0.14, 0.67, 7.3, 8.3, 9.1], "r²SCAN+rVV10": [-0.25, 0.63, 7.6, 8.6, 9.3], "optB88-vdW": [-0.1, 0.72, 6.7, 7.8, 8.7], "RPBE": [-0.1, 0.71, 6.8, 7.9, 8.7], "bonds_at_the_saddle": "C–H 1.41 Å", "log10_prefactor": 14.1}, {"step": "cyclo[C(CH2C)CHCHCHCH]* → CHCHCHCHCCH2C*", "rev-vdW-DF2": [0.38, 1.09, 1.7, 3.7, 5.1], "r²SCAN+rVV10": [0.2, 1.07, 1.9, 3.9, 5.2], "optB88-vdW": [0.49, 1.14, 1.2, 3.2, 4.7], "RPBE": [0.51, 1.13, 1.3, 3.3, 4.7], "bonds_at_the_saddle": "C–C 1.97 Å", "log10_prefactor": 13.3}, {"step": "CCH2CHCCCHCHC* → CCHCHCCCHCHC* + H*", "rev-vdW-DF2": [-0.18, 0.79, 6.2, 7.4, 8.3], "r²SCAN+rVV10": [-0.28, 0.78, 6.3, 7.5, 8.4], "optB88-vdW": [-0.1, 0.87, 5.3, 6.7, 7.7], "RPBE": [-0.06, 0.89, 5.1, 6.5, 7.5], "bonds_at_the_saddle": "C–H 1.47 Å", "log10_prefactor": 14.4}, {"step": "CHCHCHCHCCH2C* → CHCCHCHCCH2C* + H*", "rev-vdW-DF2": [-0.67, 0.13, 11.7, 11.9, 12.1], "r²SCAN+rVV10": [-0.7, 0.17, 11.3, 11.6, 11.7], "optB88-vdW": [-0.69, 0.12, 11.7, 11.9, 12.1], "RPBE": [-0.7, 0.09, 12.1, 12.2, 12.3], "bonds_at_the_saddle": "C–H 1.35 Å", "log10_prefactor": 13.0}, {"step": "CHCCHCHCCH2C* → CHCCHCHC* + CH2C*", "rev-vdW-DF2": [0.19, 1.16, 2.2, 4.3, 5.7], "r²SCAN+rVV10": [0.15, 1.24, 1.4, 3.6, 5.2], "optB88-vdW": [0.26, 1.11, 2.8, 4.7, 6.1], "RPBE": [0.14, 1.1, 2.9, 4.8, 6.2], "bonds_at_the_saddle": "C–C 2.50 Å", "log10_prefactor": 14.5}, {"step": "CH2C* → CHC* + H*", "rev-vdW-DF2": [-0.34, 0.41, 9.7, 10.2, 10.6], "r²SCAN+rVV10": [-0.43, 0.37, 10.1, 10.6, 10.9], "optB88-vdW": [-0.3, 0.44, 9.3, 9.9, 10.4], "RPBE": [-0.23, 0.5, 8.7, 9.5, 10.0], "bonds_at_the_saddle": "C–H 1.44 Å", "log10_prefactor": 13.8}, {"step": "2 CHC* → CCHCHC*", "times": "1/2", "rev-vdW-DF2": [0.29, 1.6, -4.2, -1.2, 0.9], "r²SCAN+rVV10": [0.35, 1.71, -5.4, -2.2, 0.0], "optB88-vdW": [0.3, 1.59, -4.2, -1.2, 0.9], "RPBE": [0.27, 1.64, -4.6, -1.6, 0.6], "bonds_at_the_saddle": "C–C 2.00 Å", "log10_prefactor": 12.8}, {"step": "2 H* → H2*, with no saddle by assumption", "times": "13/2", "note": "Many starts of H2* fell apart as they relaxed on the learned potential PET-MAD, so the simulation lets it split and rejoin with no saddle, beside any path that has one. DFT didn't test that.", "reaction_energy_eV": {"rev-vdW-DF2": 1.24, "r²SCAN+rVV10": 1.51, "optB88-vdW": 1.13, "RPBE": 1.04}}, {"step": "H2* → H2(g)", "times": "13/2", "rev-vdW-DF2": [0.05, 0.05, 11.7, 11.6, 11.6], "r²SCAN+rVV10": [0.07, 0.07, 11.5, 11.5, 11.4], "optB88-vdW": [0.06, 0.06, 11.5, 11.5, 11.5], "RPBE": [-0.03, 0.0, 12.6, 12.3, 12.2], "log10_prefactor": 12.1}, {"step": "Ir* → Ir(s)", "reaction_energy_eV": {"rev-vdW-DF2": -0.85, "r²SCAN+rVV10": -0.91, "optB88-vdW": -0.74, "RPBE": -0.7}}]}, {"dose": "NH3", "sum": "CCHCHCCCHCHC* + CHCCHCHC* + 1/2 CCHCHC* + 15 NH3(g) → 15 HCN(g) + 19 H2(g)", "steps": [{"step": "CCHCHCCCHCHC* → CHCHCCCHCHC* + C*", "rev-vdW-DF2": [-0.45, 1.45, -1.2, 1.4, 3.2], "r²SCAN+rVV10": [-0.53, 1.59, -2.7, 0.2, 2.2], "optB88-vdW": [-0.36, 1.48, -1.5, 1.2, 3.0], "RPBE": [-0.43, 1.39, -0.5, 2.0, 3.7], "bonds_at_the_saddle": "C–C 2.02 Å", "log10_prefactor": 14.2}, {"step": "CHCHCCCHCHC* → CCHCHCC* + C2H2*", "rev-vdW-DF2": [-0.05, 1.35, -0.7, 1.7, 3.4], "r²SCAN+rVV10": [-0.14, 1.39, -1.1, 1.4, 3.2], "optB88-vdW": [-0.06, 1.36, -0.9, 1.6, 3.3], "RPBE": [-0.1, 1.36, -0.9, 1.6, 3.3], "bonds_at_the_saddle": "C–C 2.02 Å", "log10_prefactor": 13.6}, {"step": "CHCCHCHC* → CHCHC* + CHC*", "rev-vdW-DF2": [0.35, 1.71, -3.9, -0.8, 1.4], "r²SCAN+rVV10": [0.28, 1.8, -4.8, -1.6, 0.7], "optB88-vdW": [0.35, 1.64, -3.1, -0.1, 1.9], "RPBE": [0.32, 1.62, -2.9, 0.0, 2.1], "bonds_at_the_saddle": "C–C 2.16 Å", "log10_prefactor": 14.2}, {"step": "CCHCHCC* → CCHCHC* + C*", "rev-vdW-DF2": [-0.43, 1.38, -0.4, 2.0, 3.8], "r²SCAN+rVV10": [-0.5, 1.5, -1.7, 1.0, 2.9], "optB88-vdW": [-0.3, 1.49, -1.6, 1.1, 3.0], "RPBE": [-0.45, 1.35, -0.1, 2.3, 4.0], "bonds_at_the_saddle": "C–C 1.87 Å", "log10_prefactor": 14.2}, {"step": "CCHCHC* → 2 CHC*", "times": "3/2", "rev-vdW-DF2": [-0.29, 1.3, 0.1, 2.4, 4.0], "r²SCAN+rVV10": [-0.35, 1.35, -0.5, 1.9, 3.6], "optB88-vdW": [-0.3, 1.29, 0.2, 2.5, 4.1], "RPBE": [-0.27, 1.37, -0.6, 1.8, 3.5], "bonds_at_the_saddle": "C–C 2.00 Å", "log10_prefactor": 13.9}, {"step": "CHCHC* → CHC* + CH*", "rev-vdW-DF2": [-0.79, 1.01, 3.0, 4.8, 6.1], "r²SCAN+rVV10": [-0.9, 0.97, 3.4, 5.1, 6.3], "optB88-vdW": [-0.67, 1.04, 2.7, 4.5, 5.8], "RPBE": [-0.76, 1.05, 2.6, 4.5, 5.8], "bonds_at_the_saddle": "C–C 1.99 Å", "log10_prefactor": 13.7}, {"step": "NH3(g) → NH3*", "times": "15", "rev-vdW-DF2": [-1.39, 0.0, 5.3, 5.2, 5.2], "r²SCAN+rVV10": [-1.55, 0.0, 5.3, 5.2, 5.2], "optB88-vdW": [-1.37, 0.0, 5.3, 5.2, 5.2], "RPBE": [-0.86, 0.0, 5.3, 5.2, 5.2]}, {"step": "NH3* → NH2* + H*", "times": "15", "rev-vdW-DF2": [-0.35, 1.06, 2.3, 4.0, 5.2], "r²SCAN+rVV10": [-0.46, 1.04, 2.5, 4.2, 5.3], "optB88-vdW": [-0.31, 1.11, 1.7, 3.5, 4.8], "RPBE": [-0.19, 1.21, 0.7, 2.7, 4.1], "bonds_at_the_saddle": "N–H 1.37 Å", "log10_prefactor": 13.3}, {"step": "NH2* → NH* + H*", "times": "15", "rev-vdW-DF2": [0.17, 1.25, 2.4, 4.4, 5.7], "r²SCAN+rVV10": [0.1, 1.32, 1.7, 3.7, 5.2], "optB88-vdW": [0.24, 1.3, 1.8, 3.9, 5.3], "RPBE": [0.3, 1.34, 1.5, 3.6, 5.1], "bonds_at_the_saddle": "N–H 1.49 Å", "log10_prefactor": 15.3}, {"step": "NH* → H* + N*", "times": "15", "rev-vdW-DF2": [0.27, 1.15, 2.8, 4.6, 5.9], "r²SCAN+rVV10": [0.26, 1.22, 2.0, 4.0, 5.4], "optB88-vdW": [0.3, 1.16, 2.7, 4.5, 5.8], "RPBE": [0.26, 1.09, 3.4, 5.1, 6.3], "bonds_at_the_saddle": "N–H 1.43 Å", "log10_prefactor": 14.7}, {"step": "C2H2* → 2 CH*", "times": "6", "rev-vdW-DF2": [-0.46, 1.28, 0.3, 2.6, 4.2], "r²SCAN+rVV10": [-0.61, 1.28, 0.4, 2.7, 4.3], "optB88-vdW": [-0.34, 1.27, 0.4, 2.7, 4.3], "RPBE": [-0.44, 1.28, 0.3, 2.6, 4.2], "bonds_at_the_saddle": "C–C 2.02 Å", "log10_prefactor": 13.9}, {"step": "CH* → C* + H*", "times": "13", "rev-vdW-DF2": [0.09, 1.03, 3.5, 5.2, 6.5], "r²SCAN+rVV10": [0.01, 1.06, 3.3, 5.0, 6.3], "optB88-vdW": [0.13, 1.09, 2.9, 4.8, 6.1], "RPBE": [0.14, 1.08, 3.0, 4.8, 6.1], "bonds_at_the_saddle": "C–H 1.46 Å", "log10_prefactor": 14.3}, {"step": "CHC* + H* → C2H2*", "times": "5", "rev-vdW-DF2": [-0.21, 0.73, 5.1, 6.5, 7.4], "r²SCAN+rVV10": [-0.11, 0.81, 4.2, 5.8, 6.8], "optB88-vdW": [-0.27, 0.73, 5.1, 6.5, 7.4], "RPBE": [-0.26, 0.72, 5.2, 6.6, 7.5], "bonds_at_the_saddle": "C–H 1.47 Å", "log10_prefactor": 12.9}, {"step": "C* + N* → CN*", "times": "15", "rev-vdW-DF2": [0.03, 1.57, -4.4, -1.4, 0.6], "r²SCAN+rVV10": [0.06, 1.68, -5.6, -2.4, -0.2], "optB88-vdW": [-0.06, 1.44, -2.9, -0.2, 1.7], "RPBE": [0.01, 1.53, -3.9, -1.0, 1.0], "bonds_at_the_saddle": "C–N 2.01 Å", "log10_prefactor": 12.4}, {"step": "CN* + H* → HCN*", "times": "15", "rev-vdW-DF2": [0.0, 0.71, 5.2, 6.6, 7.5], "r²SCAN+rVV10": [0.14, 0.79, 4.3, 5.8, 6.9], "optB88-vdW": [-0.03, 0.71, 5.2, 6.5, 7.5], "RPBE": [-0.03, 0.72, 5.2, 6.5, 7.5], "bonds_at_the_saddle": "C–H 1.44 Å", "log10_prefactor": 12.8}, {"step": "HCN* → HCN(g)", "times": "15", "rev-vdW-DF2": [2.28, 2.28, -6.6, -2.4, 0.5], "r²SCAN+rVV10": [2.52, 2.52, -9.1, -4.5, -1.3], "optB88-vdW": [2.14, 2.14, -5.0, -1.2, 1.6], "RPBE": [1.49, 1.49, 1.9, 4.6, 6.4], "log10_prefactor": 17.6}, {"step": "2 H* → H2*, with no saddle by assumption", "times": "19", "values": "as above"}, {"step": "H2* → H2(g)", "times": "19", "values": "as above"}]}]}, "competing_reactions": {"fastest_steps_of_each_reactant_and_ligand": {"Ir(EtCp)(cod)*": [{"step": "Ir(EtCp)(cod)* → Ir(cod)* + (EtCp)*", "values": "as above"}, {"step": "Ir(EtCp)(cod)* → Ir(cyclo[C(CH2CH2)CHCHCHCH])(cod)* + H*", "rev-vdW-DF2": [-3.37, 8.7, 9.4, 9.9], "r²SCAN+rVV10": [-3.81, 0.41, 9.9, 10.4, 10.7], "optB88-vdW": [-3.16, 0.68, 6.9, 7.9, 8.7], "RPBE": [-1.9, 0.83, 5.3, 6.6, 7.5], "bonds_at_the_saddle": "C–H 1.44 Å", "log10_prefactor": 13.9}, {"step": "Ir(EtCp)(cod)* → Ir(cyclo[CH2CH2CHCHCH2CHCHCH])(EtCp)* + H*", "rev-vdW-DF2": [-3.32, 8.4, 9.2, 9.8], "r²SCAN+rVV10": [-3.85, 0.46, 9.3, 9.9, 10.4], "optB88-vdW": [-3.06, 0.57, 8.2, 9.0, 9.6], "RPBE": [-1.67, 0.75, 6.3, 7.4, 8.2], "bonds_at_the_saddle": "C–H 1.41 Å", "log10_prefactor": 14.0}, {"step": "Ir(EtCp)(cod)* → Ir(EtCp)(cod)(g)", "rev-vdW-DF2": [1.81, 1.81, -0.9, 2.5, 4.7], "r²SCAN+rVV10": [2.23, 2.23, -5.4, -1.3, 1.6], "optB88-vdW": [1.83, 1.83, -1.1, 2.2, 4.5], "RPBE": [-0.14, 0.0, 13.0, 13.1, 13.1], "log10_prefactor": 18.3}], "NH3*": [{"step": "NH3* + NH* → 2 NH2*", "rev-vdW-DF2": [0.59, 6.5, 7.3, 8.0], "r²SCAN+rVV10": [-0.56, 0.65, 5.8, 6.8, 7.5], "optB88-vdW": [0.57, 6.7, 7.5, 8.1], "RPBE": [-0.48, 0.56, 6.8, 7.6, 8.2], "bonds_at_the_saddle": "N–H 1.29 Å, N–H 1.31 Å", "log10_prefactor": 12.5}, {"step": "NH3* + N* → NH2* + NH*", "rev-vdW-DF2": [-0.62, 0.72, 5.0, 6.1, 6.8], "r²SCAN+rVV10": [-0.72, 0.77, 4.5, 5.6, 6.5], "optB88-vdW": [-0.61, 0.68, 5.4, 6.4, 7.1], "RPBE": [-0.44, 0.75, 4.7, 5.8, 6.6], "bonds_at_the_saddle": "N–H 1.16 Å, N–H 1.50 Å", "log10_prefactor": 12.4}, {"step": "NH3* → NH2* + H*", "values": "as above"}, {"step": "NH3* → NH3(g)", "rev-vdW-DF2": [1.39, 1.39, 1.6, 4.0, 5.6], "r²SCAN+rVV10": [1.55, 1.55, -0.1, 2.5, 4.3], "optB88-vdW": [1.37, 1.37, 1.8, 4.1, 5.7], "RPBE": [0.86, 0.86, 7.3, 8.6, 9.6], "log10_prefactor": 16.2}], "(EtCp)*": [{"step": "(EtCp)* → cyclo[C(CH2CH2)CHCHCHCH]* + H*", "values": "as above"}], "cod*": [{"step": "cod* → cyclo[CH2CH2CHCHCH2CHCHCH]* + H*", "rev-vdW-DF2": [-0.71, 0.35, 9.4, 10.0, 10.4], "r²SCAN+rVV10": [-0.87, 0.33, 9.7, 10.2, 10.6], "optB88-vdW": [-0.64, 0.4, 8.9, 9.6, 10.0], "RPBE": [-0.58, 0.43, 8.6, 9.3, 9.8], "bonds_at_the_saddle": "C–H 1.18 Å", "log10_prefactor": 13.1}, {"step": "cod* → cyclo[CCH2CH2CHCHCH2CH2CH]* + H*", "rev-vdW-DF2": [-0.25, 0.53, 9.2, 9.9, 10.5], "r²SCAN+rVV10": [-0.43, 0.51, 9.4, 10.1, 10.6], "optB88-vdW": [-0.1, 0.6, 8.5, 9.3, 9.9], "RPBE": [-0.06, 0.6, 8.5, 9.4, 10.0], "bonds_at_the_saddle": "C–H 1.51 Å", "log10_prefactor": 14.6}, {"step": "cod* → cod(g)", "rev-vdW-DF2": [2.84, 2.84, -11.4, -6.1, -2.4], "r²SCAN+rVV10": [3.3, 3.3, -16.3, -10.1, -5.8], "optB88-vdW": [2.72, 2.72, -10.1, -5.0, -1.5], "RPBE": [0.82, 0.82, 10.1, 11.7, 12.7], "log10_prefactor": 18.9}]}, "the_precursor_alone": {"about": "One dose and purge of the precursor on the clean face at 400 °C, in rev-vdW-DF2's simulation.", "gases_given_off_less_taken_up_per_nm2": {"H2(g)": 8.3, "Ir(EtCp)(cod)(g)": -1.2}, "left_on_each_nm2": {"C*": 1.5, "CCHCHCC*": 1.0, "CCHCHCCCHCHC*": 0.79, "CHCCHCHC*": 0.51, "CCHCHC*": 0.43}, "one_of_its_routes": "Ir(EtCp)(cod)(g) → Ir(s) + CCHCHCCCHCHC* + CHCCHCHC* + 1/2 CCHCHC* + 13/2 H2(g)", "steps": [{"step": "Ir(EtCp)(cod)(g) → Ir(EtCp)(cod)*", "values": "as above"}, {"step": "Ir(EtCp)(cod)* → Ir(cod)* + (EtCp)*", "values": "as above"}, {"step": "Ir(cod)* → Ir(cyclo[CCH2CH2CHCHCH2CH2CH])* + H*", "values": "as above"}, {"step": "Ir(cyclo[CCH2CH2CHCHCH2CH2CH])* → Ir* + cyclo[CCH2CH2CHCHCH2CH2CH]*", "values": "as above"}, {"step": "cyclo[CCH2CH2CHCHCH2CH2CH]* → cyclo[CCCH2CH2CHCHCH2CH2]* + H*", "values": "as above"}, {"step": "cyclo[CCCH2CH2CHCHCH2CH2]* → cyclo[CCCH2CH2CCHCH2CH2]* + H*", "values": "as above"}, {"step": "cyclo[CCCH2CH2CCHCH2CH2]* → cyclo[CCCH2CH2CCCH2CH2]* + H*", "values": "as above"}, {"step": "cyclo[CCCH2CH2CCCH2CH2]* → cyclo[CCCH2CH2CCCH2CH]* + H*", "values": "as above"}, {"step": "cyclo[CCCH2CH2CCCH2CH]* → cyclo[CCCH2CH2CCCHCH]* + H*", "values": "as above"}, {"step": "cyclo[CCCH2CH2CCCHCH]* → cyclo[CCCH2CHCCCHCH]* + H*", "values": "as above"}, {"step": "(EtCp)* → cyclo[C(CH2CH2)CHCHCHCH]* + H*", "values": "as above"}, {"step": "cyclo[C(CH2CH2)CHCHCHCH]* → cyclo[C(CH2CH)CHCHCHCH]* + H*", "values": "as above"}, {"step": "cyclo[CCCH2CHCCCHCH]* → CCH2CHCCCHCHC*", "values": "as above"}, {"step": "cyclo[C(CH2CH)CHCHCHCH]* → cyclo[C(CH2C)CHCHCHCH]* + H*", "values": "as above"}, {"step": "cyclo[C(CH2C)CHCHCHCH]* → CHCHCHCHCCH2C*", "values": "as above"}, {"step": "CCH2CHCCCHCHC* → CCHCHCCCHCHC* + H*", "values": "as above"}, {"step": "CHCHCHCHCCH2C* → CHCCHCHCCH2C* + H*", "values": "as above"}, {"step": "CHCCHCHCCH2C* → CHCCHCHC* + CH2C*", "values": "as above"}, {"step": "CH2C* → CHC* + H*", "values": "as above"}, {"step": "2 CHC* → CCHCHC*", "times": "1/2", "values": "as above"}, {"step": "2 H* → H2*, with no saddle by assumption", "times": "13/2", "values": "as above"}, {"step": "H2* → H2(g)", "times": "13/2", "values": "as above"}, {"step": "Ir* → Ir(s)", "values": "as above"}]}, "by_thermodynamics": {"about": "Each reactant's most favourable overall reaction by itself or with the film, whatever its rate, among the calculated solids and this network's gases, by rev-vdW-DF2's free energy at 300 °C.", "Ir(EtCp)(cod)": {"reaction": "Ir(EtCp)(cod)(g) → Ir(s) + 39/4 C(s) + 21/4 CH4(g)", "electronic energy, and free energy at 200, 300 and 400 °C with each gas at 1 bar, in eV": {"rev-vdW-DF2": [-5.79, -8.85, -9.42, -9.96], "r²SCAN+rVV10": [-5.97, -9.03, -9.59, -10.14], "optB88-vdW": [-5.98, -9.04, -9.61, -10.15], "RPBE": [-5.19, -8.25, -8.82, -9.37]}, "agreement": "The functionals agree on the sign at 300 °C, where they differ by up to 0.79 eV, or 8% of its mean size."}, "NH3": {"reaction": "NH3(g) → 3/2 H2(g) + 1/2 N2(g)", "electronic energy, and free energy at 200, 300 and 400 °C with each gas at 1 bar, in eV": {"rev-vdW-DF2": [0.84, -0.01, -0.12, -0.24], "r²SCAN+rVV10": [0.99, 0.14, 0.03, -0.09], "optB88-vdW": [0.77, -0.08, -0.19, -0.31], "RPBE": [0.8, -0.05, -0.16, -0.28]}, "agreement": "The functionals disagree on the sign at 300 °C, where they differ by up to 0.22 eV, or 176% of its mean size."}}, "decomposition_in_the_gas": {"method": "Single points in Gaussian bases in our DFT code, on PBE0-D3(BJ) structures, for the single steps that a search with the learned potential OrbMol-v2 found likeliest. Saddles have transition-state theory's rates, and bonds that break without one a ceiling, from rejoining at every collision. The rates are for 10 Pa of the vapour in 100 Pa of N2, and are forward ones alone, so less is lost where the products rejoin. Surfaces, chains and routes of several steps aren't counted, and can be far faster. Against 5 measured rates of silanes' and aluminium alkyls' eliminations at high pressure, the rates were off by a mean factor of 18.1 in ωB97M-V, 19.8 in PBE0-D3(BJ) and 86.0 in r²SCAN-D4. As free-energy barriers, in ωB97M-V, 8 differences between them of over 0.2 eV (0.68 on average) were 29% off, and 100% had the right sign. So ωB97M-V missed our pass mark (tenfold, with differences under 50% off and 85% right in sign). No transition metal's rate was checked, nor the slowing at low pressure. These rates aren't in the simulation.", "Ir(EtCp)(cod)": {"fastest_at_400_°C": "Ir(EtCp)(cod) → Ir(cyclo[C(CH2)CHCHCHCH])(cod) + CH3", "doubts": ["A cyclic diene can pass its hydrogens to the metal and on to another ligand, or lose them as H2, in several steps, which the total lacks."], "log10 of a ceiling on the calculated channels' forward rate per second at 200, 300 and 400 °C": {"ωB97M-V": [-18.6, -12.0, -7.3], "PBE0-D3(BJ)": [-16.9, -10.6, -6.1], "r²SCAN-D4": [-13.4, -7.7, -3.7], "ωB97M(2)": [-18.9, -12.2, -7.5]}}, "NH3": {"fastest_at_400_°C": "NH3 → NH2 + H", "log10 of a ceiling on the calculated channels' forward rate per second at 200, 300 and 400 °C": {"ωB97M-V": [-38.2, -29.6, -23.6], "PBE0-D3(BJ)": [-36.8, -28.6, -22.7], "r²SCAN-D4": [-36.3, -28.1, -22.3], "ωB97M(2)": [-38.4, -29.8, -23.8], "CCSD(T)": [-37.9, -29.4, -23.5]}}}}, "simulated_growth": {"about": "Simulated every 25 °C. Growth is the metal's atoms a nm² in the last cycle, and counts from 0.15. It's unlimited, as in chemical vapour deposition, if it's over 30 or if a dose of the precursor by itself still deposits over a quarter as much after 200 to 1,900 s of it, on the shared steps, which lack any traps or routes that this cycle's add. That deposit may then still be changing, by tenfold or more. What one reactant deposits otherwise is named at about that share, and etching is a net loss of the metal. Such rates assume an endless supply of gas. Self-limited growth needn't be saturated, since the cycle may clear the residues that stop a reactant by itself. A window is where growth is self-limited, the metal's share of the deposit is within 9 at.% of the film's, the precursor doesn't go on depositing with its residues, and no foreign solid is named. One is named only if it's favoured at the end of every dose (in unlimited growth, of the precursor's), among the elements and the incomplete set of compounds, nearly all binary, that were calculated. The face also has to hold over one atom a nm² of each of its foreign elements, even if only in whole ligands, so a solid may be favoured within a window too. Of several, the one that gains most for each of its atoms is named, though another may be more stable. Where the cycles swing, and no solid passes that test in all of them, one that passes it in over half of them is named. Wherever growth passed those tests as self-limited, up to five cycles were also run with the precursor's dose 100 times as long, and likewise with that of any co-reactant with Al or Zn. The precursor's part of a deposit is its metal, and that co-reactant's is all the rest. Unless that part was then under 4.5 atoms a nm², or under 7.5 times the usual growth, whole runs followed with the dose 10 and 100 times as long, and one that swings gives its mean. A rise from one length to the next is steep if each usual dose's length adds over 0.15 atoms a nm², and over a quarter of the usual growth. Growth doesn't count as self-limited where that part passes 45 atoms a nm² (80 for the precursor on a metal, with a co-reactant of Si or B, or with one of Al or Zn where the precursor alone deposits under 0.15) with or after a steep rise, even if it then levels off. Where the hundredfold dose gave under 45, but over 13.5 and over 22.5 times the usual growth, a dose 1,000 times as long was run too, which counts only if its own rise is steep. All those runs start from the clean face, which a longer dose can poison sooner, so a rise can be missed. The amounts are given up to 400 °C, and not for the further runs. All four functionals put every checked deposition from a halide, a carbonyl or RuO4 too far uphill, by about half of its enthalpy's mean size, so a lack of growth, or etching, may be false even where they agree.", "doubt": "The precursor's carbon has no sink in the model's main runs, so any that stays shuts the face, and limits the growth by assumption. A lack of deposition by the precursor alone, or a window's upper end, is therefore no sign that it's stable. In the other limit, if its carbon can also become graphite with no barrier, which may be too easy, the precursor alone first goes on depositing at 325 °C in rev-vdW-DF2. Only bare C atoms and chains become graphite, so any other fragments can jam the face, and delay that by over 100 K. At 350 to 375 °C in rev-vdW-DF2; 375 °C in r²SCAN+rVV10; 350 °C in optB88-vdW the cycles don't settle, but swing, and their mean is given. Such swings need the model's uniform layer, and may not be real. Whether rev-vdW-DF2 has a window rests on which adsorbates are assumed to crowd each other.", "rev-vdW-DF2": {"outcomes": {"50 °C": "no growth of Ir", "75 to 325 °C": "no growth of Ir, with solid C favoured", "350 to 650 °C": "self-limited growth"}, "°C": [100, 150, 200, 250, 300, 350, 400], "Ir in a cycle": [0, 0, 0, 0, 0, 0.18, 0.67], "Ir from the precursor alone, with no sink for its carbon": [0, 0, 0, 0, 0, 0, 0], "Ir from the precursor alone, if its residues can form solids, and its carbon graphite, with no barrier": [0, 0, 0, 0, 0.019, 6.0, 58], "where_the_layer_swings_from_cycle_to_cycle_so_that_the_last_ones'_mean_is_given": "350 to 375 °C", "C left in broken ligands by its first dose": [20, 23, 23, 22, 22, 20, 17], "at_325_°C_where_the_cycles_give_no_growth": {"left_on_each_nm2": {"CHCCHCHC*": 2.1, "C*": 1.5, "CCHCHC*": 0.55, "CCHCHCC*": 0.13}, "most_limiting_step": "C* + N* → CN*, in the dose and purge of NH3. Its barrier on the bare face is 1.57 eV. Made ten times faster both ways, it raises the growth a few cycles later from 0.04 to 0.11, the most of 47 tried that pile up no residue. Over the last 20 of 200 more cycles the mean growth is 0.2 with that haste, and 0.04 without."}}, "r²SCAN+rVV10": {"outcomes": {"50 °C": "no growth of Ir", "75 to 350 °C": "no growth of Ir, with solid C favoured", "375 °C": "no growth of Ir", "400 to 650 °C": "self-limited growth"}, "°C": [100, 150, 200, 250, 300, 350, 400], "Ir in a cycle": [0, 0, 0, 0, 0, 0.021, 0.33], "Ir from the precursor alone, with no sink for its carbon": [0, 0, 0, 0, 0, 0, 0], "Ir from the precursor alone, if its residues can form solids, and its carbon graphite, with no barrier": [0, 0, 0, 0, 0, 0.46, 2.9], "where_the_layer_swings_from_cycle_to_cycle_so_that_the_last_ones'_mean_is_given": "375 °C", "C left in broken ligands by its first dose": [24, 25, 25, 25, 23, 22, 21], "at_375_°C_where_the_cycles_give_no_growth": {"left_on_each_nm2": {"C*": 6.6}}}, "optB88-vdW": {"outcomes": {"50 to 325 °C": "no growth of Ir, with solid C favoured", "350 to 650 °C": "self-limited growth"}, "°C": [100, 150, 200, 250, 300, 350, 400], "Ir in a cycle": [0, 0, 0, 0, 0, 0.4, 1.1], "Ir from the precursor alone, with no sink for its carbon": [0, 0, 0, 0, 0, 0, 0], "Ir from the precursor alone, if its residues can form solids, and its carbon graphite, with no barrier": [0, 0, 0, 0, 0.026, 3.2, 56], "where_the_layer_swings_from_cycle_to_cycle_so_that_the_last_ones'_mean_is_given": "350 °C", "C left in broken ligands by its first dose": [19, 22, 22, 22, 22, 21, 20], "at_325_°C_where_the_cycles_give_no_growth": {"left_on_each_nm2": {"CCHCHCCCHCHC*": 2.6, "CHCCHCHC*": 0.65, "C*": 0.093, "CCHCHC*": 0.078}, "most_limiting_step": "NH* → H* + N*, in the dose and purge of NH3. Its barrier on the bare face is 1.16 eV. Made ten times faster both ways, it raises the growth a few cycles later from 0.0045 to 0.013, the most of 14 tried that pile up no residue. Over the last 20 of 200 more cycles the mean growth is 0.24 with that haste, and 0.0036 without."}}, "RPBE": {"outcomes": {"50 to 650 °C": "no growth of Ir"}, "°C": [100, 150, 200, 250, 300, 350, 400], "Ir in a cycle": [0, 0, 0, 0, 0, 0, 0], "Ir from the precursor alone, with no sink for its carbon": [0, 0, 0, 0, 0, 0, 0], "Ir from the precursor alone, if its residues can form solids, and its carbon graphite, with no barrier": [0, 0, 0, 0, 0, 0, 0], "C left in broken ligands by its first dose": [0, 0, 0, 0, 0, 0, 0.0069], "at_400_°C_where_the_cycles_give_no_growth": {"left_on_each_nm2": {"C*": 0.23}}}, "rev-vdW-DF2, if every adsorbate crowds every other": {"50 °C": "no growth of Ir", "75 to 650 °C": "no growth of Ir, with solid C favoured"}}, "one_simulated_cycle": {"about": "The mean of the last 32 of the 100 cycles, which swing, of rev-vdW-DF2's simulation at 375 °C, on each nm². Only the largest amounts are given.", "doses": [{"dose": "Ir(EtCp)(cod)", "gases_given_off_less_taken_up": {"H2(g)": 3.2, "Ir(EtCp)(cod)(g)": -0.46}, "left_after_its_purge": {"C*": 4.5, "CCHCHCC*": 0.47, "CCHCHCCCHCHC*": 0.4, "CHCCHCHC*": 0.19, "CCHCHC*": 0.1}}, {"dose": "NH3", "gases_given_off_less_taken_up": {"H2(g)": 7000000, "NH3(g)": -4700000, "N2(g)": 2400000, "HCN(g)": 5.1, "CH4(g)": 1.2, "C2H4(g)": 0.29}, "left_after_its_purge": {"C*": 4.5}}]}, "simulated_window_up_to_400_°C": {"rev-vdW-DF2": "350 to 400 °C", "r²SCAN+rVV10": "400 °C", "optB88-vdW": "350 to 400 °C", "RPBE": "none", "agreement": "The functionals disagree on whether there is one.", "rev-vdW-DF2, if every adsorbate crowds every other": "none", "rev-vdW-DF2, if the steps whose tops weren't found have no barrier": "350 to 400 °C", "what the precursor's own deposition leaves of each window if its carbon can also become graphite with no barrier": {"rev-vdW-DF2": "none", "r²SCAN+rVV10": "none", "optB88-vdW": "none"}, "caveat": "Within rev-vdW-DF2's window, a long dose of the precursor by itself favours solid C. It might go on decomposing on that solid, which the model can't show, so a real window may end far lower.", "solids_within_a_cycle": "At 375 °C, in most or all of the last cycles, rev-vdW-DF2 favours solid C after Ir(EtCp)(cod), by 0.83 eV an atom. The model keeps such atoms on top, for another dose to remove, so a real film may be less pure, or that solid."}}